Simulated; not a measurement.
{"formula": "NaAgGa2Cl8", "space_group": "P-3", "property": "band gap", "method": {"name": "HSE06, without phonons or spin–orbit coupling, but for the values that name the coupling", "program": "dft"}, "structure": {"cell": {"a": 6.263, "c": 9.139}, "sites": [["Na", "1a", 0, 0, 0], ["Ag", "1b", 0, 0, 0.5], ["Ga", "2d", "1/3", "2/3", 0.2413], ["Cl", "2d", "1/3", "2/3", 0.003], ["Cl", "6g", -0.0006, 0.3349, 0.3128]], "relaxed_in": "r²SCAN+rVV10", "starting_structure": "a calculated one from the Alexandria database"}, "values": {"band_gap_eV": 4.49, "gap_type": "indirect", "valence_top_at": "M", "conduction_bottom_at": "Γ", "least_direct_gap_eV": 4.57, "least_direct_gap_at": "Γ", "band_gap_with_spin_orbit_eV": 4.47}, "ground_state": {"method": "r²SCAN+rVV10", "program": "dft", "energy_above_hull_meV_per_atom": 50, "band_gap_eV": 3.45, "magnetic_order": "none"}, "notes_on_the_results": {"notes": ["The gap with spin–orbit coupling is HSE06's, less the 0.02 eV that the coupling takes from the gap in r²SCAN on this structure."], "on_the_method": {"known_error": "In our tests on ten ionic halides to which it gave 4 to 6 eV, HSE06 was 1.1 to 2.6 eV narrower than the measured band gap."}}, "run_times": {"this_property": ["HSE06 single point with band energies (12 atoms, 18 k-points, bands at 2 k-points): 15 s on 16 vCPUs (Intel Xeon).", "r²SCAN single point, 2 runs (12 atoms): 4 s (36 k-points) and 7 s (150 k-points) on 4 vCPUs (AMD EPYC).", "r²SCAN single point with band energies, 2 runs (12 atoms, 36 k-points): 4 s (bands at 10 k-points) and 7 s (bands at 39 k-points) on 4 vCPUs (AMD EPYC).", "r²SCAN+SOC single point with band energies (12 atoms, 36 k-points, with a search for the band edges over many further k-points): 42 s on 16 vCPUs (Intel Xeon).", "Together these used 17 vCPU-minutes.", "Of these, the runs added for a study of the band edges with spin–orbit coupling (methods run: r²SCAN, r²SCAN+SOC) used 13 vCPU-minutes.", "A calculation may also rest on runs that weren't added for it."]}}